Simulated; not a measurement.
{"formula": "C11H10BrNO2", "space_group": "P2_1", "property": "orbital make-up of the electronic states", "method": {"name": "r²SCAN+rVV10, with Löwdin's projections of the states", "program": "our DFT code", "known_error": "In our tests on 61 crystals, our DFT code and VASP agreed within 0.05 eV on a centre and 1 point on a share nine times in ten, but another choice of orbitals often changes a share by 10 to 60% of itself, and typically moves a centre by 0.1 eV, or by 0.3 for an early metal's d and 0.7 for a metal's p."}, "notes": ["Our DFT code projects the states on free atoms' orbitals, made orthogonal by Löwdin's method, and our own script averages over energy, so counts and shares are approximate.", "A shell's centre is the mean energy of the middle 80% of its filled states, over all its element's atoms, and its marks are the means around their 10% and 90% points. Its count includes its share of the bonds, so a formally empty shell has one too.", "Energies are from the valence-band top, and states are counted down to −12 eV. A shell may have gaps between its marks, so its centre is a mean and needn't be a level. Weight in a distant band can pull a mark far out, and the centre too.", "The shares of the highest filled and the lowest empty state are means over any states that are degenerate with them. Those within 0.3 eV can differ, since a flatter band nearby can outweigh that state.", "The rest of the states lies in shells that aren't named, such as most elements' outer s, or in no orbital, as between the atoms.", "These states are calculated without spin–orbit coupling, which would split Br 4p.", "The remaining notes are on the crystal's structure and ground state.", "In a crystal of molecules, the gap in r²SCAN+rVV10 was typically 35 to 45% narrower than by G₀W₀ in our tests."], "caution": "Some of these results are doubtful; see the notes after them.", "structure": {"cell": {"a": 4.479, "b": 7.444, "c": 14.768, "beta": 89.85}, "sites": [["C", "2a", 0.0447, 0, 0.1969], ["C", "2a", 0.0721, 0.2719, 0.1138], ["C", "2a", 0.1076, 0.8585, 0.2644], ["C", "2a", 0.0847, 0.05, 0.7049], ["C", "2a", 0.1445, 0.7074, 0.9455], ["C", "2a", 0.139, 0.9074, 0.551], ["C", "2a", 0.1713, 0.1675, 0.1862], ["C", "2a", 0.1763, 0.4365, 0.861], ["C", "2a", 0.2028, 0.0697, 0.6086], ["C", "2a", 0.2745, 0.5385, 0.9332], ["C", "2a", 0.2652, 0.2545, 0.8297], ["H", "2a", 0.0967, 0.3714, 0.449], ["H", "2a", 0.1459, 0.5011, 0.2963], ["H", "2a", 0.0892, 0.1829, 0.5762], ["H", "2a", 0.1664, 0.4045, 0.1037], ["H", "2a", 0.2146, 0.7884, 1.0024], ["H", "2a", 0.2208, 0.9224, 0.4821], ["H", "2a", 0.2177, 0.9546, 0.7437], ["H", "2a", 0.3425, 0.2148, 0.2322], ["H", "2a", 0.4403, 0.1022, 0.609], ["H", "2a", 0.4463, 0.492, 0.979], ["O", "2a", 0.2932, 0.8563, 0.3242], ["O", "2a", 0.4525, 0.1537, 0.8609], ["N", "2a", 0.0873, 0.2176, 0.7546], ["Br", "2a", 0.3427, 0.6897, 0.5975]], "relaxed_in": "r²SCAN+rVV10", "starting_structure": "a measured one from the Crystallography Open Database"}, "values": {"filled_shells": {"C 2p": {"electrons_per_atom": 2.7, "centre_eV": -4.52, "lower_mark_eV": -9.1, "upper_mark_eV": -0.8}, "H 1s": {"electrons_per_atom": 0.7, "centre_eV": -4.97, "lower_mark_eV": -9.6, "upper_mark_eV": -2.0}, "O 2p": {"electrons_per_atom": 4.6, "centre_eV": -2.94, "lower_mark_eV": -6.2, "upper_mark_eV": -0.3}, "N 2p": {"electrons_per_atom": 3.6, "centre_eV": -5.36, "lower_mark_eV": -11.2, "upper_mark_eV": -0.3}, "Br 4p": {"electrons_per_atom": 5.1, "centre_eV": -1.02, "lower_mark_eV": -3.9, "upper_mark_eV": -0.2}}, "shares_within_0.3_eV_of_the_valence_band_top_percent": {"C 2p": 37, "O 2p": 24, "Br 4p": 24, "N 2p": 11, "H 1s": 3, "the rest": 2}, "shares_within_0.3_eV_of_the_conduction_band_bottom_percent": {"C 2p": 71, "O 2p": 26, "the rest": 3}, "shares_of_the_highest_filled_state_percent": {"C 2p": 48, "Br 4p": 46, "O 2p": 3, "H 1s": 2, "the rest": 1}, "shares_of_the_lowest_empty_state_percent": {"C 2p": 70, "O 2p": 26, "the rest": 3}}, "ground_state": {"method": "r²SCAN+rVV10", "program": "our DFT code", "energy_above_hull_meV_per_atom": 220, "magnetic_order": "none"}, "notes_on_the_results": {"notes": ["What a shell has below the lowest energy that is counted, as in the 2s bands of N, O and F, is left out, so its count can be short. That limit may run through a band here, so the marks and centres of N 2p may depend on it.", "The remaining notes are on the crystal's structure and ground state.", "Its volume ends 8% smaller and its cell's a ends 7% shorter than in the measured structure from which it began. The calculation leaves out thermal and zero-point expansion."]}, "run_times": {"this_property": ["Our DFT code, r²SCAN+rVV10 single point with density of states (50 atoms, 72 k-points, 416-point k-mesh for the density of states): 3.7 min on 16 vCPUs (AMD EPYC)."]}}